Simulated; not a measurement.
{"film": "amorphous In–Ga–Zn oxide (In:Ga:Zn = 2:1:3)", "defect": "one added H", "series": "Added H atoms in amorphous In–Ga–Zn oxide (In:Ga:Zn = 2:1:3), from site to site", "method": "Plane-wave PAW DFT in our DFT code, at the one k-point (¼, ¼, ¼) and at the film's own fixed lattice. r²SCAN found the structures, with the middle of a smooth cutoff at 330 eV in the searches and then at 540 eV. HSE06, DD-PBE0 and HISS are single points at those structures, at 510 eV. DD-PBE0 has 1/ε∞ = 0.26 of exact exchange, by the film's calculated ε∞, and HISS is a double range-separated hybrid. An even number of electrons was relaxed without spin, and then tested for a lower magnetic state in r²SCAN, but in the hybrids only at saddles with a narrow gap. \"HSE06, relaxed\" is no single point, but has each structure converged again in HSE06. At each charge DFT relaxed starting structures about the site, and for a full shell that stayed there a learned potential proposed more. The lowest form at the site was taken, which needn't be the lowest in the cell. Where hops were searched, it then settled, step by step, into any lower minimum that it reaches with its electrons kept, either over less than 0.2 eV or, if that minimum is no hop away, by a way no higher than its lowest hop. Values are for the settled form unless they say otherwise. H was searched throughout one sphere, of radius 3.5 Å about an O, so its forms lie at different places. At +1 it's a hydroxyl. At −1 it was searched as H⁻ on metal, and separately as a hydroxyl beside two electrons that metals trap within 4.2 Å of the H, and a level takes the lower of those in each method unless it says otherwise. That second search mostly began by drawing two metals together as the O between them made way. It had no learned potential, hops or settling, so how fast its form arises is unknown, and charge 0 wasn't started from it. A formation energy has the Fermi level at the conduction edge, counts O from ½O₂ and H from ½H₂ at rest, and has Kumagai and Oba's correction for a charge's images. A level (q/q′) is the Fermi level at which those charges tie. Levels are counted from the same method's conduction edge in the perfect cell, with its atoms at rest, so a negative one is in the gap and a positive one in the band. That edge is at Γ, from a 2×2×2 mesh. Electrons that spread over more than a quarter of the atoms are the band's, and give no value. Atoms' shares and charges, lengths and harmonic wavenumbers are r²SCAN's. A free energy adds the ideal gas and three modes for each atom that comes or goes, and no other change in the film's vibrations or edges. To see whether the glass itself had relaxed, each full shell's form was undone, with any missing O put back in the best of up to 25 holes. A form one hop away wasn't, and may include such a gain. It's the end of one of the lowest few hops, and others may end lower. In, Ga and Zn count as bonded to O within 2.65, 2.35 and 2.5 Å, and to H within 2.45, 2.2 and 2.25. A bond to O is broken or made if it passes that by 0.15 Å on both sides. Coordinates are in Å from the O, the vacant site, the H or the middle of two H.", "film's_making": "The film is modelled by 7 cubic, periodic and stoichiometric cells of 162 atoms, with no surface and no hydrogen of their own. A learned potential cooled each from a melt, at 10 K/ps from 1,900 to 700 K, at no pressure. 3 more of this film's cells were dropped for beginning to crystallise. r²SCAN relaxed the cells to zero pressure, though a cube keeps a shear stress of about 1 GPa, and aged them: it put a vacancy (neutral, and +2) or a proton at each O, or a hydride beside each metal atom, relaxed, undid that and relaxed again, and kept any form that was over 0.04 eV lower with no O–O or metal–metal bond. A wider search can still find lower ones. A sputtered or ALD film isn't made so, and its structure may differ.", "known_errors": "At 34 sites r²SCAN's search was repeated with twice the effort and another seed. Of their 60 forms, 49 kept their energy within 0.05 eV. Seven came out lower, by up to 0.4 eV (about 30% of r²SCAN's gap), and four higher, by up to 0.75. Forms in five compositions were relaxed again in cells eight times as large, in r²SCAN at the lower cutoff and with no new search. Some bare vacancies then gave their electrons to the band, and fell by 0.4 to 1.5 eV (30% of r²SCAN's gap or more), so the small cell can hold forms that a film wouldn't. They were all three neutral ones whose filled level lay within 0.3 eV of the conduction edge, three of 13 from there to 0.7, and seven of nine at +1 within 0.6, but none of 13 deeper forms. With electrons kept at the defect, 39 levels moved by 0.05 eV (root mean square; 4% of that gap), and 81 formation energies by 0.06, but 20 others, in which more than five atoms move over 0.5 Å, by 0.18 (15%). At the same structures, 16 r²SCAN levels differed in VASP by 0.04 eV, and 40 formation energies by 0.07 (root mean squares; 3 and 5% of the gap). From each method's conduction edge, 29 levels lay on average 0.57 eV higher in r²SCAN than in the RPA with G₀W₀'s edge, and 0.40 higher in HSE06 (19 and 14% of G₀W₀'s gap). DD-PBE0's and HISS's differed from the RPA's by 2 and 5% of it (root mean squares), though their gaps are 17% wider. Those tests were made before the hydroxyl was searched at −1. With about twice the starts its energy stayed within 0.05 eV at 17 of 24 sites, fell at six, by up to 0.3 eV (about 25% of r²SCAN's gap), and rose at one, by 0.4. A site then also starts from the whole cell's other minima, which lowered about one in eight, by a median of 0.3 eV and up to 1.2. Others may be missed by as much. In cells eight times as large, 20 forms with two electrons trapped beside one H were relaxed again too. Five of the nine whose filled level lay over r²SCAN's conduction edge or within 0.3 eV of it gave them to the band, but none of 11 deeper ones. With their electrons kept, their levels moved by 0.05 eV (root mean square; 3% of r²SCAN's gap). With the hydroxyl, 13 r²SCAN levels differed in VASP by 0.02 eV (2% of the gap), and 11 lay on average 0.57 eV over the RPA's, HSE06's 0.36 over, DD-PBE0's 0.04 under and HISS's 0.06 over (19, 12, 1 and 2% of G₀W₀'s gap). The correction for images puts its whole charge at the H, which by a model of two point charges lowers its level by about 0.02 eV.", "lab_check": "We found no measured thermodynamic level or formation energy of this defect in an amorphous film, so those and their trends with composition are unchecked. r²SCAN and HSE06 make H a shallow donor in crystalline ZnO, In₂O₃ and β-Ga₂O₃, as H or muonium is observed to be, while DD-PBE0 and HISS put its (+1/−1) level 0.3 eV under β-Ga₂O₃'s conduction edge. In dense amorphous InGaZnO₄ each method makes the lowest H⁺ stabler than the lowest H⁻ up to the conduction edge, in all eight cells, and in HSE06 no neutral atom was stable at any of 58 sites, as measured carriers and muons imply. A hydroxyl beside two trapped electrons, which was searched after that check, is stabler than the cell's lowest H⁺ at the edge in one of them in DD-PBE0 and HISS, and in none in r²SCAN or HSE06. With no bar set, H⁻'s filled level there (at the 50 or so sites where it stood out from the valence band) was on average 27% shallower in HSE06 than a measured state that grows with H but may be OH's, and 3 to 6% deeper in HISS and DD-PBE0. Five of hydrogen's harmonic wavenumbers in crystalline ZnO and In₂O₃ were 5.3% from measured ones in r²SCAN (root mean square, with the stretches' anharmonicity taken out), which just misses our bar of 5%. HSE06's gap of amorphous InGaZnO₄ is 21% under measured ones, and DD-PBE0's and HISS's are 8 to 9% over.", "cell": {"atoms": "In24 Ga12 Zn36 O90", "side_Å": 12.63, "film's_density_g/cm³": 6.06}, "site": "cell 4, site 117, an O that was chosen at random, apart from its cell's others", "cell's_gap_eV": {"r²SCAN": 1.13, "HSE06": 2.23, "DD-PBE0": 3.02, "HISS": 3.15, "HSE06, relaxed": 2.29}, "calculated_static_permittivity_in_the_correction": 14.4, "charges": [{"charge": "+1", "starting_structures": "52, of which 16 went to another place or bonding", "hydrogen_is": "a hydroxyl", "hydrogen": [{"nearest_O_Å": 0.986, "next_O_Å": 1.89, "between_those_O_Å": 2.82, "nearest_O's_metals": "Zn at 1.97 Å (4 O), Zn at 1.97 Å (4 O), Zn at 2.10 Å (4 O)", "Bader_charge_e": 0.62}], "from_the_chosen_site_Å": 3.47, "film's_change": {"furthest_move": "O by 1.05 Å", "move_over_0.5_Å": "1 O and 1 Zn", "bonds_broken": "2 Zn–O", "bonds_made": "2 Zn–O"}, "atoms_within_3.5_Å_xyz": "H 0.00 0.00 0.00; O -0.85 0.16 -0.47; O 1.33 -1.04 0.84; Zn -1.92 -1.46 -0.11; Zn -0.14 0.80 -2.33; Zn -1.71 1.89 -0.08; O 1.07 2.01 -1.53; Ga 1.07 -2.70 0.07; O -0.75 -3.01 0.12; Zn -1.82 0.10 2.59; In 3.12 0.17 0.64; Zn 1.28 -1.06 2.76; O 1.46 -2.40 -1.70; O 2.39 2.00 1.43; O -2.64 1.57 1.62; O -2.57 -1.59 1.72", "H's_wavenumbers_cm⁻¹": [3353, 990, 938], "formation_energy_eV": {"r²SCAN": -1.22, "HSE06": -1.08, "DD-PBE0": -0.75, "HISS": -0.74, "HSE06, relaxed": -1.01}, "of_which_the_images'_correction_in_r²SCAN_eV": 0.08, "to_add_for_a_free_energy_eV": {"for its H, against 0.05 bar of H₂": {"100 °C": 0.44}}}, {"charge": "0", "searched_without": "any start from the hydroxyl beside trapped electrons, which with one electron may be a form too, and the lowest", "starting_structures": "2, of which 1 trapped their charge elsewhere in the film and 1 gave electrons to the conduction band", "no_form": "r²SCAN found none here, and the hybrids weren't tried."}, {"charge": "−1", "searched_as": "H⁻ on metal", "starting_structures": "45, of which 4 went to another place or bonding and 3 gave electrons to the conduction band", "hydrogen_is": "H on metal", "hydrogen": [{"nearest_O_Å": 2.661, "its_metals": "Zn at 1.68 Å (3 O), Zn at 1.86 Å (4 O)", "Bader_charge_e": -0.44}], "from_the_chosen_site_Å": 2.51, "film's_change": {"furthest_move": "Zn by 1.61 Å", "move_over_0.5_Å": "1 Zn", "bonds_broken": "2 Zn–O", "bonds_made": "1 Zn–O"}, "atoms_within_3.5_Å_xyz": "H 0.00 0.00 0.00; Zn 0.93 1.21 -0.70; Zn -1.40 -0.52 1.12; Zn -1.63 1.18 -1.46; O -2.48 0.94 0.25; O 1.81 -1.95 -0.42; Zn 1.52 -1.80 1.44; O -0.49 2.64 -0.74; O -0.17 -1.70 2.25; O -0.40 1.35 2.53; O -1.50 -0.44 -2.48; O 2.75 1.26 0.00; Zn -1.67 -2.11 -1.55; O 1.26 1.20 -2.69; O -2.27 -2.27 0.32; In -1.45 2.72 1.21", "H's_wavenumbers_cm⁻¹": [1371, 817, 603], "highest_filled_Kohn–Sham_level_with_over_8%_on_H,_where_near_or_over_the_valence_edge_eV": {"r²SCAN": -0.99, "HSE06": -1.85, "DD-PBE0": -2.63, "HISS": -2.68, "HSE06, relaxed": -1.91}, "formation_energy_eV": {"r²SCAN": 1.08, "HSE06": 1.01, "DD-PBE0": 0.67, "HISS": 0.69, "HSE06, relaxed": 0.99}, "of_which_the_images'_correction_in_r²SCAN_eV": 0.11, "to_add_for_a_free_energy_eV": {"for its H, against 0.05 bar of H₂": {"100 °C": 0.29, "250 °C": 0.41}}}, {"charge": "−1", "searched_as": "a hydroxyl beside two trapped electrons", "starting_structures": "98, of which 41 gave electrons to the conduction band, 6 trapped their charge elsewhere in the film and 4 went to another place or bonding, but the structure given came from a search of the whole cell, whose runs are in that one's record", "hydrogen_is": "a hydroxyl", "hydrogen": [{"nearest_O_Å": 0.976, "next_O_Å": 1.81, "between_those_O_Å": 2.67, "nearest_O's_metals": "Zn at 1.93 Å (4 O), Zn at 2.08 Å (5 O), Zn at 2.14 Å (5 O)", "Bader_charge_e": 0.59}], "trapped_electrons": {"of_the_highest_filled_level": "In with 4 O has 19% (and gains 0.69 e), Zn with 3 O has 16% (and gains 0.42 e)", "closest_of_those_metals": "In–Zn at 2.54 Å, against 3.40 in the perfect film"}, "from_the_chosen_site_Å": 2.9, "film's_change": {"furthest_move": "O by 2.87 Å", "move_over_0.5_Å": "4 O and 3 Zn", "bonds_broken": "4 In–O, 1 Ga–O and 7 Zn–O", "bonds_made": "7 Zn–O"}, "atoms_within_3.5_Å_xyz": "H 0.00 0.00 0.00; O -0.04 -0.70 -0.68; O -0.82 0.72 1.44; Zn -1.93 -1.32 -0.07; Zn -0.19 0.27 -2.34; Zn 0.33 -0.80 2.39; Zn 0.98 -2.35 0.22; O -0.63 2.06 -1.59; O 2.29 1.15 -0.89; O -0.64 -2.45 1.20; In -1.98 2.00 0.02; O 1.75 0.72 2.17; Ga 2.92 0.54 0.70; Zn 0.99 2.77 -0.89; O -2.93 0.18 -1.00; O 2.80 -1.31 0.42; In 0.35 2.33 2.44", "H's_wavenumbers_cm⁻¹": [3495, 1067, 785], "trapped_electrons'_Kohn–Sham_level_eV": {"r²SCAN": -0.48, "HSE06": -1.12, "DD-PBE0": -1.85, "HISS": -1.69, "HSE06, relaxed": -1.13}, "formation_energy_eV": {"r²SCAN": 0.9, "HSE06": 0.6, "DD-PBE0": 0.26, "HISS": 0.26, "HSE06, relaxed": 0.57}, "of_which_the_images'_correction_in_r²SCAN_eV": 0.08}], "level_(+1/−1)_from_the_conduction_edge_eV": {"r²SCAN": 1.06, "HSE06": 0.84, "DD-PBE0": 0.5, "HISS": 0.5, "HSE06, relaxed": 0.79}, "that_level_with_each_form_at_−1_eV": {"searched as H⁻ on metal": {"r²SCAN": 1.15, "HSE06": 1.05, "DD-PBE0": 0.71, "HISS": 0.72, "HSE06, relaxed": 1.0}, "searched as a hydroxyl beside two trapped electrons": {"r²SCAN": 1.06, "HSE06": 0.84, "DD-PBE0": 0.5, "HISS": 0.5, "HSE06, relaxed": 0.79}}, "stable_charge_at_the_conduction_edge,_before_any_hop": {"r²SCAN": "+1", "HSE06": "+1", "DD-PBE0": "+1", "HISS": "+1", "HSE06, relaxed": "+1"}, "those_methods_agree_on_it": true, "notes": ["At charge +1, the film doesn't go back once the defect is undone, but in r²SCAN stays 0.17 eV over where it began.", "In the first form at −1, the film doesn't go back once the defect is undone, but in r²SCAN stays 0.13 eV over where it began.", "In the second form at −1, the film doesn't go back once the defect is undone, but in r²SCAN stays 1.83 eV over where it began."], "note_on_the_runs": "A run of rough relaxations has up to four, with the time of all and the steps of the longest.", "run_times": ["rough r²SCAN relaxations of a search, in our DFT code, 57 runs (162 to 163 atoms): 91 to 2,253 s each on 4 vCPUs (AMD EPYC, Intel Xeon).", "relaxations with a learned potential, and not DFT, 2 runs (163 atoms): 5 to 7 s each on one shared H100.", "r²SCAN relaxation and single point, in our DFT code, 6 runs (162 to 163 atoms): 138 to 570 s each on 8 vCPUs (AMD EPYC, Intel Xeon).", "single points in HSE06, DD-PBE0, HISS, with the search for lower states, in our DFT code (163 atoms): 1,608 s on 16 vCPUs (Intel Xeon).", "HSE06 relaxation and single point, in our DFT code, 2 runs (163 atoms): 433 to 1,053 s each on 16 vCPUs (AMD EPYC, Intel Xeon).", "r²SCAN force constants by finite differences, in our DFT code, 3 runs (163 atoms): 143 to 940 s each on 8 vCPUs (AMD EPYC, Intel Xeon).", "single points in HSE06, DD-PBE0, HISS, with the search for lower states, in our DFT code, 2 runs (163 atoms): 40 to 46 s each on one H100.", "the molecule H₂ in each method, in our DFT code (2 atoms): 46 s on one H200.", "HSE06 relaxation and single point, in our DFT code (163 atoms): 23 s on one H100.", "rough r²SCAN relaxations of a search, in our DFT code (162 atoms): 7 s on one H200.", "r²SCAN relaxation and single point, in our DFT code (162 atoms): 18 s on one H200.", "single points in HSE06, DD-PBE0, HISS, with the search for lower states, in our DFT code (162 atoms): 35 s on one H200.", "HSE06 relaxation and single point, in our DFT code (162 atoms): 26 s on one H200.", "single points in r²SCAN, HSE06, DD-PBE0, HISS, with the search for lower states, in our DFT code (162 atoms): 97 s on one H200.", "single points in HSE06, with the search for lower states, in our DFT code (162 atoms): 31 s on one H200."]}